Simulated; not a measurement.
{"formula": "CsH2PO4", "space_group": "P2_1/m", "property": "spin–orbit splittings at the band edges", "method": {"name": "r²SCAN with spin–orbit coupling", "program": "dft", "known_error": "In our tests on 11 semiconductors with no atom heavier than tellurium, r²SCAN's split-off energies were typically 5% under the measured ones (in Carrier and Wei, arXiv:cond-mat/0403409), while its gaps are usually too narrow, and its spin splittings have had only one test against measurement (Sakano et al., arXiv:1205.3005)."}, "notes": ["The bands, and so the gap, were made self-consistent with spin–orbit coupling, with no atom moved.", "The crystal has an inversion, which with time reversal keeps every level twofold, so no band's spins are split.", "Coordinates of k are in the reciprocal axes of the conventional cell.", "The remaining notes are on the crystal's structure and ground state.", "A measured crystal that otherwise matches it is reported with a distortion to a lower symmetry, which the calculated one lacks.", "The gap in r²SCAN is typically 20 to 30% too narrow, by our tests."], "caution": "The crystal's structure or ground state is in some doubt; see the notes after the results.", "values": {"r²SCAN_gap_without_the_coupling_eV": 5.98, "r²SCAN_gap_with_the_coupling_eV": 5.99, "valence_top_at": "zone-boundary point k = (0.5, 0, 0)", "conduction_bottom_at": "Γ", "valence_spin_splitting_meV": 0, "valence_spin_splitting_coefficient_α_eV_Å": 0, "conduction_spin_splitting_meV": 0, "conduction_spin_splitting_coefficient_α_eV_Å": 0}, "structure": {"cell": {"a": 4.916, "b": 6.296, "c": 7.907, "beta": 108.39}, "sites": [["Cs", "2e", 0.4717, 0.25, 0.7341], ["H", "2a", 0, 0, 0], ["H", "2e", 0.676, 0.25, 0.3502], ["P", "2e", 0.028, 0.25, 0.2325], ["O", "2e", 0.3477, 0.25, 0.3191], ["O", "2e", 0.8908, 0.25, 0.3885], ["O", "4f", 0.0851, 0.5486, 0.8792]], "relaxed_in": "r²SCAN", "starting_structure": "a calculated one from the Materials Project"}, "ground_state": {"method": "r²SCAN", "program": "dft", "energy_above_hull_meV_per_atom": 5, "magnetic_order": "none"}, "notes_on_the_results": {"notes": ["Without the coupling, neither edge is a threefold level that lies clear of the other bands, so no split-off energy is given.", "The remaining notes are on the crystal's structure and ground state.", "The crystal lies 5 meV per atom above another structure of this formula, one from the Materials Project in space group P2_1/c."]}, "run_times": {"this_property": ["r²SCAN+SOC single point with band energies (16 atoms, 54 k-points, with a search for the band edges over many further k-points): 11 s on 16 vCPUs (AMD EPYC)."]}}